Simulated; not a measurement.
{"formula": "CuZn2SbSe4", "space_group": "I-42m", "property": "orbital make-up of the electronic states", "method": {"name": "r²SCAN+rVV10, with Löwdin's projections of the states", "program": "our DFT code", "known_error": "In our tests on 61 crystals, our DFT code and VASP agreed within 0.05 eV on a centre and 1 point on a share nine times in ten, but another choice of orbitals often changes a share by 10 to 60% of itself, and typically moves a centre by 0.1 eV, or by 0.3 for an early metal's d and 0.7 for a metal's p."}, "notes": ["Our DFT code projects the states on free atoms' orbitals, made orthogonal by Löwdin's method, and our own script averages over energy, so counts and shares are approximate.", "A shell's centre is the mean energy of the middle 80% of its filled states, over all its element's atoms, and its marks are the means around their 10% and 90% points. Its count includes its share of the bonds, so a formally empty shell has one too.", "In our tests against measurement (in arXiv:1505.05245 and arXiv:2007.11150), r²SCAN put the d states of Zn and Cd 1.6 to 3.2 eV too high.", "Energies are from the valence-band top, and states are counted down to −12 eV, or −17 for Zn 3d, Sb 5s, Sb 5p and Se 4p. A shell may have gaps between its marks, so its centre is a mean and needn't be a level. Weight in a distant band can pull a mark far out, and the centre too.", "The shares of the highest filled and the lowest empty state are means over any states that are degenerate with them. Those within 0.3 eV can differ, since a flatter band nearby can outweigh that state.", "The rest of the states lies in shells that aren't named, such as most elements' outer s, or in no orbital, as between the atoms. Most metals' empty p shells aren't projected on, so their neighbours' counts and shares take in part of that weight.", "These states are calculated without spin–orbit coupling, which would split Sb 5p and Se 4p.", "The remaining notes are on the crystal's structure and ground state.", "r²SCAN+rVV10 puts Cu's and Ag's filled d levels too high, so such a compound's gap is typically 0.6 to 1.1 eV too narrow, and can close."], "structure": {"cell": {"a": 5.808, "c": 11.644}, "sites": [["Cu", "2a", 0, 0, 0], ["Zn", "4d", 0, 0.5, 0.25], ["Sb", "2b", 0, 0, 0.5], ["Se", "8i", 0.2212, 0.2212, 0.1343]], "relaxed_in": "r²SCAN+rVV10", "starting_structure": "a calculated one from the Alexandria database"}, "values": {"filled_shells": {"Cu 3d": {"electrons_per_atom": 9.8, "centre_eV": -2.17, "lower_mark_eV": -3.7, "upper_mark_eV": -1.1}, "Zn 3d": {"electrons_per_atom": 10.0, "centre_eV": -7.65, "lower_mark_eV": -7.8, "upper_mark_eV": -7.3}, "Sb 5s": {"electrons_per_atom": 2.0, "centre_eV": -9.03, "lower_mark_eV": -12.9, "upper_mark_eV": -1.2}, "Sb 5p": {"electrons_per_atom": 2.5, "centre_eV": null, "lower_mark_eV": null, "upper_mark_eV": -2.0}, "Se 4p": {"electrons_per_atom": 4.9, "centre_eV": -3.78, "lower_mark_eV": -6.4, "upper_mark_eV": -1.1}}, "shares_within_0.3_eV_of_the_valence_band_top_percent": {"Se 4p": 69, "Cu 3d": 14, "Sb 5s": 11, "Sb 5p": 2, "Zn 3d": 1, "the rest": 3}, "shares_within_0.3_eV_of_the_conduction_band_bottom_percent": {"Sb 5p": 54, "Se 4p": 24, "Cu 3d": 3, "the rest": 19}, "shares_of_the_highest_filled_state_percent": {"Se 4p": 72, "Cu 3d": 13, "Sb 5s": 12, "Zn 3d": 1, "Sb 5p": 1, "the rest": 2}, "shares_of_the_lowest_empty_state_percent": {"Sb 5p": 63, "Se 4p": 23, "Cu 3d": 1, "the rest": 13}}, "ground_state": {"method": "r²SCAN+rVV10", "program": "our DFT code", "energy_above_hull_meV_per_atom": 135, "magnetic_order": "none"}, "notes_on_the_results": {"notes": ["Part of Sb 5p lies far down, among the s bands, which pull its lower mark down to −10.6 eV, and can pull its centre too, which comes out at −4.54 eV, so neither is given as a value."]}, "run_times": {"this_property": ["Our DFT code, r²SCAN+rVV10 single point with density of states (8 atoms, 6×6×6 k-mesh, 11×11×11 k-mesh for the density of states): 22 s on 16 vCPUs (AMD EPYC)."]}}